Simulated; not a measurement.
{"formula": "Ag2ZnAl3", "space_group": "P6_3/mmc", "property": "electric field gradients and quadrupole couplings", "method": {"name": "r²SCAN", "program": "dft", "known_error": "In our tests on 74 crystals, 83 quadrupole couplings of various elements lay typically 10% from the measured ones, and within 25% four times in five, though small ones can be far off."}, "notes": ["The gradients are for atoms at rest. Vzz is the tensor's principal value of largest size. A coupling is the size of eQVzz/h, for the isotope's tabulated quadrupole moment Q (Stone, IAEA, INDC(NDS)-0833, 2021). A site's number counts its element's sites in the structure's order."], "caution": "Some of these results are doubtful; see the notes after them.", "values": {"sites": {"Ag": {"Vzz_1e21_V_per_m2": -2.83, "asymmetry": 0.0}, "Zn": {"Vzz_1e21_V_per_m2": -5.54, "asymmetry": 0.0, "isotope": "67Zn", "quadrupole_coupling_size_MHz": 16.3, "highest_NQR_line_MHz": 4.9}, "Al1": {"Vzz_1e21_V_per_m2": -1.03, "asymmetry": 0.0, "Vzz_axis": "along c", "isotope": "27Al", "quadrupole_coupling_size_MHz": 3.65, "highest_NQR_line_MHz": 1.1}, "Al2": {"Vzz_1e21_V_per_m2": -0.9, "asymmetry": 0.0, "Vzz_axis": "along c", "isotope": "27Al", "quadrupole_coupling_size_MHz": 3.2, "highest_NQR_line_MHz": 0.96}}}, "structure": {"cell": {"a": 2.926, "c": 26.085}, "sites": [["Ag", "4f", "1/3", "2/3", 0.0848], ["Zn", "2b", 0, 0, 0.25], ["Al", "2a", 0, 0, 0], ["Al", "4f", "1/3", "2/3", 0.6693]], "relaxed_in": "r²SCAN", "starting_structure": "a calculated one from the Alexandria database"}, "ground_state": {"method": "r²SCAN", "program": "dft", "energy_above_hull_meV_per_atom": 45, "magnetic_order": "none"}, "notes_on_the_results": {"notes": ["By Löwdin's projections, Al1's p orbital along the axis of Vzz holds 0.99 electrons, and the two across it 0.73 each on average; Al2's p orbital along the axis of Vzz holds 1.05 electrons, and the two across it 0.76 each on average. These counts move charge from anions to cations, so they compare only between sites with like neighbours, and to about 0.03 electron. In our tests such counts followed large changes of a gradient, but not always those of about 10%.", "At Ag and Zn, a coarser mesh of k-points may change the gradient by up to a quarter, or by 0.04 × 10²¹ V/m² where it is small."]}, "run_times": {"this_property": ["r²SCAN single point with electric field gradients (12 atoms, 1,452 k-points): 8 s on 16 vCPUs (AMD EPYC).", "r²SCAN single point with electric field gradients (12 atoms, 578 k-points): 20 s on 4 vCPUs (AMD EPYC).", "r²SCAN single point (12 atoms, 578 k-points): 24 s on 4 vCPUs (AMD EPYC).", "Together these used 5.1 vCPU-minutes."]}}